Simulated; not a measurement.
{"formula": "Li2P2Se6", "space_group": "C2/m", "property": "spin–orbit splittings at the band edges", "method": {"name": "r²SCAN with spin–orbit coupling", "program": "dft", "known_error": "In our tests on 11 semiconductors with no atom heavier than tellurium, r²SCAN's split-off energies were typically 5% under the measured ones (in Carrier and Wei, arXiv:cond-mat/0403409), while its gaps are usually too narrow, and its spin splittings have had only one test against measurement (Sakano et al., arXiv:1205.3005)."}, "notes": ["The bands, and so the gap, were made self-consistent with spin–orbit coupling, with no atom moved.", "The crystal has an inversion, which with time reversal keeps every level twofold, so no band's spins are split.", "Coordinates of k are in the reciprocal axes of the conventional cell.", "The remaining notes are on the crystal's structure and ground state.", "The gap in r²SCAN is typically 20 to 30% too narrow, by our tests."], "values": {"r²SCAN_gap_without_the_coupling_eV": 1.36, "r²SCAN_gap_with_the_coupling_eV": 1.36, "valence_top_at": "near k = (0.17, 0, −0.04)", "conduction_bottom_at": "near k = (0.13, 0, 0.38)", "valence_spin_splitting_meV": 0, "valence_spin_splitting_coefficient_α_eV_Å": 0, "conduction_spin_splitting_meV": 0, "conduction_spin_splitting_coefficient_α_eV_Å": 0}, "structure": {"cell": {"a": 11.567, "b": 7.408, "c": 6.788, "beta": 123.65}, "sites": [["Li", "4g", 0, 0.2372, 0], ["P", "4i", 0.1555, 0, 0.5782], ["Se", "4h", 0, 0.2283, 0.5], ["Se", "4i", 0.2058, 0, 0.3129], ["Se", "4i", 0.3229, 0, 0.9442]], "relaxed_in": "r²SCAN", "starting_structure": "a calculated one, made by putting other elements into a structure from the Materials Project or the Crystallography Open Database and relaxing it with the learned potential PET-OMat"}, "ground_state": {"method": "r²SCAN", "program": "dft", "energy_above_hull_meV_per_atom": 31, "magnetic_order": "none"}, "notes_on_the_results": {"notes": ["Without the coupling, neither edge is a threefold level that lies clear of the other bands, so no split-off energy is given."]}, "run_times": {"this_property": ["r²SCAN+SOC single point with band energies (10 atoms, 45 k-points, with a search for the band edges over many further k-points): 8 s on 16 vCPUs (AMD EPYC)."]}}